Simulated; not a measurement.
{"formula": "Pd3Zn", "space_group": "I4/mmm", "property": "electric field gradients and quadrupole couplings", "method": {"name": "r²SCAN", "program": "our DFT code", "known_error": "In our tests on 74 crystals, none a known magnet or with a U, 83 quadrupole couplings lay typically 10% from the measured ones, but small ones can be far off, and in four salts with nearly degenerate d orbitals Fe's Mössbauer splittings were mostly 1.6 to 3 times too large."}, "notes": ["The gradients are for atoms at rest. Vzz is the tensor's principal value of largest size. A coupling is the size of eQVzz/h, for the isotope's tabulated quadrupole moment Q (Stone, IAEA, INDC(NDS)-0833, 2021). A site's number counts its element's sites in the structure's order.", "The gradients are those of the magnetic state, whose order, uneven filling of the orbitals or slight distortion can give a site a gradient or an asymmetry that the structure's symmetry forbids. Where it makes a site's atoms differ, the largest is given. An NQR line leaves out the hyperfine field of that order, which would split it."], "caution": "Some of these results are doubtful; see the notes after them.", "values": {"sites": {"Pd1": {"Vzz_1e21_V_per_m2": 1.38, "asymmetry": 0.35, "isotope": "105Pd", "quadrupole_coupling_size_MHz": 22.1, "highest_NQR_line_MHz": 6.48}, "Pd2": {"Vzz_1e21_V_per_m2": -0.47, "asymmetry": 0.0, "isotope": "105Pd", "quadrupole_coupling_size_MHz": 7.44, "highest_NQR_line_MHz": 2.23}, "Pd3": {"Vzz_1e21_V_per_m2": -2.8, "asymmetry": 0.0, "isotope": "105Pd", "quadrupole_coupling_size_MHz": 44.7, "highest_NQR_line_MHz": 13.4}, "Zn": {"Vzz_1e21_V_per_m2": 0.11, "asymmetry": 0.0, "Vzz_axis": "along c", "isotope": "67Zn", "quadrupole_coupling_size_MHz": 0.322, "highest_NQR_line_MHz": 0.097}}}, "structure": {"cell": {"a": 3.861, "c": 15.572}, "sites": [["Pd", "4c", 0, 0.5, 0], ["Pd", "4d", 0, 0.5, 0.25], ["Pd", "4e", 0, 0, 0.1257], ["Zn", "4e", 0, 0, 0.3765]], "relaxed_in": "r²SCAN", "starting_structure": "a calculated one from the Alexandria database"}, "ground_state": {"method": "r²SCAN", "program": "our DFT code", "energy_above_hull_meV_per_atom": 25, "magnetic_order": "ferromagnetic", "kind_of_order_is_decided_in_this_method": false}, "notes_on_the_results": {"notes": ["The gradient at Pd1, Pd2 and Pd3 is what is left of large parts that cancel. In our repeats of gradients over 0.3 × 10²¹ V/m² that passed our other checks, our DFT code's and VASP's sizes differed by over a quarter at 3 of 36 sites of Pd and 12 of 55 of Pt.", "At Pd1, Pd2 and Pd3, a coarser mesh of k-points may change the gradient by up to a quarter, or by 0.04 × 10²¹ V/m² where it is small.", "The remaining notes are on the crystal's structure and ground state.", "The magnetic order is undecided, since the lowest states are too close to rank with confidence. DFT often gives a metal weak moments that the real one lacks, so this one's may not be real."]}, "run_times": {"this_property": ["Our DFT code, r²SCAN single point with electric field gradients, 2 runs (8 atoms, spin-polarised): 45 s (1,600 k-points) and 2.0 min (3,456 k-points) on 16 vCPUs (Intel Xeon)."]}}